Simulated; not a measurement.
{"formula": "CdGaAlS4", "space_group": "I-4", "property": "relaxed structure and formation energy", "method": {"name": "r²SCAN", "program": "dft", "known_error": "On compounds other than oxides and halides in our tests, it missed measured formation enthalpies by 0.06 eV per atom and volumes by 1.6% on average. Its competing phases and elements may have used any of our builds. Put on one zero, their energies agreed within 0.13 meV per atom in nine of ten, but about one magnetic run in fifty ended in another state."}, "notes": ["A learned potential took the relaxation's first steps, and DFT finished it. No distortion of lower symmetry was looked for, except any that an order of spins or orbitals brings, so the crystal may be unstable against one.", "The hull is built from a list of measured and predicted phases of these elements, in the same method. Most of those were relaxed by a learned potential and then loosely by DFT, which in a few left the potential's cell as it was.", "Our list of phases has no other structure of this formula, so none was compared.", "The gap in r²SCAN is typically 20 to 30% too narrow, by our tests."], "values": {"formation_energy_eV_per_atom": -1.002, "energy_above_hull_meV_per_atom": 1, "cohesive_energy_eV_per_atom": 3.76, "band_gap_eV": 2.98, "gap_is_direct": false, "least_direct_gap_eV": 2.99, "density_g_per_cm3": 3.52, "volume_Å3_per_atom": 22.76, "magnetic_order": "none", "dimensions_of_bonding": 3, "is_polar": false, "nearest_neighbours_Å": {"Al–S": 2.26, "Ga–S": 2.29, "Cd–S": 2.55}, "neighbours": {"Cd": "4 S at 2.55 Å [CdS₄ tetrahedron, angles 107 to 114°]", "Ga": "4 S at 2.29 Å [GaS₄ tetrahedron]", "Al": "4 S at 2.26 Å [AlS₄ tetrahedron, angles 105 to 118°]", "S": "1 Al at 2.26 Å, 1 Ga at 2.29 Å and 1 Cd at 2.55 Å"}, "shortest_distances_of_other_pairs_Å": {"Cd–Al": 3.78, "Ga–Al": 3.78, "Cd–Ga": 3.96}, "lowest_mixture_of_other_formulas": [{"formula": "CdAl2S4", "space_group": "I-4", "share_of_atoms": 0.5, "formation_energy_eV_per_atom": -1.161, "structure_is_from": "the Materials Project"}, {"formula": "CdGa2S4", "space_group": "I-4", "share_of_atoms": 0.5, "formation_energy_eV_per_atom": -0.846, "structure_is_from": "the Materials Project"}], "energy_above_that_mixture_meV_per_atom": 1}, "structure": {"cell": {"a": 5.602, "c": 10.153}, "sites": [["Cd", "2a", 0, 0, 0], ["Ga", "2b", 0, 0, 0.5], ["Al", "2c", 0, 0.5, 0.25], ["S", "8g", 0.2239, 0.2361, 0.3641]], "relaxed_in": "r²SCAN", "before_relaxation": {"source": "a calculated one, made by putting other elements into a structure from the Materials Project or the Crystallography Open Database and relaxing it with the learned potential PET-OMat", "space_group": "I-4", "cell": {"a": 5.659, "c": 10.243}, "sites": [["Cd", "2a", 0, 0, 0], ["Ga", "2b", 0, 0, 0.5], ["Al", "2c", 0, 0.5, 0.25], ["S", "8g", 0.2234, 0.237, 0.3637]]}}, "notes_on_the_results": {"notes": ["Through its 4 S, Cd shares corners with 4 Ga and 4 Al. Through its 4 S, Ga shares corners with 4 Cd and 4 Al. Through its 4 S, Al shares corners with 4 Cd and 4 Ga.", "The formation energy is relative to hcp Cd, α-Ga, fcc Al and orthorhombic S₈.", "No moments survive from a start with parallel spins.", "The band gap is indirect, from the zone-boundary point k = (0.5, 0.5, 0) to Γ. The least direct gap lies at Γ. Here k is in the reciprocal axes of the conventional cell."]}, "run_times": {"relaxation_and_ground_state": ["The learned potential PET-MAD, first guess at the structure, which DFT may not use (7 atoms): 15 s on 4 vCPUs (Intel Xeon).", "r²SCAN single point, 2 runs (7 atoms): 5 s (4×4×4 k-mesh, spin-polarised) and 15 s (245 k-points) on 4 vCPUs.", "r²SCAN relaxation (7 atoms, 4×4×4 k-mesh, 5 steps): 10 s on 4 vCPUs (Intel Xeon 6975P-C).", "r²SCAN single point with band energies, 3 runs (7 atoms, 4×4×4 k-mesh): from 12 s (bands at 81 k-points) to 13 s (bands at 33 k-points) on 4 vCPUs (Intel Xeon), summing to 37 s.", "Together these used 5.5 vCPU-minutes."]}}